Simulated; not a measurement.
{"formula": "Pd7Al2Sn", "space_group": "I4/mmm", "property": "Mössbauer parameters", "of": {"nucleus": "119Sn"}, "method": {"name": "r²SCAN", "program": "dft", "known_error": "In our tests its isomer shifts missed 27 measured ones by 0.12 mm/s on average, and its splittings were typically a quarter off, and too large for tin(II)."}, "notes": ["The parameters are for atoms at rest. Velocities are for the γ ray of 23.87 keV. The splitting has the sign of eQVzz, for the excited level's tabulated quadrupole moment Q of −132 mb (Stone, IAEA, INDC(NDS)-0833, 2021).", "The isomer shift is against CaSnO₃ or SnO₂, from the density at the nucleus by a straight line that is fitted to the measured shifts of 27 sites. How well it ranks similar crystals hasn't been tested.", "Spin–orbit coupling is left out, which can move the gradients at and beside Sn. In our tests it moved some heavy elements' by next to nothing, and Bi's in Bi₂Se₃ by over half."], "structure": {"cell": {"a": 4.059, "c": 19.473}, "sites": [["Pd", "2a", 0, 0, 0], ["Pd", "4d", 0, 0.5, 0.25], ["Pd", "8g", 0, 0.5, 0.1007], ["Al", "4e", 0, 0, 0.175], ["Sn", "2b", 0, 0, 0.5]], "relaxed_in": "r²SCAN", "starting_structure": "a calculated one from the Alexandria database"}, "values": {"sites": {"Sn": {"isomer_shift_mm_per_s": 1.6, "quadrupole_splitting_mm_per_s": 0.22, "Vzz_1e21_V_per_m2": -2.6, "asymmetry": 0, "Vzz_axis": "along c"}}}, "ground_state": {"method": "r²SCAN", "program": "dft", "energy_above_hull_meV_per_atom": 92, "magnetic_order": "none"}, "notes_on_the_results": {"notes": ["By Löwdin's projections, Sn's valence shell holds 1.40 s and 2.53 p electrons, of which the p orbital along the axis of Vzz holds 0.87 electrons, and the two across it 0.83 each on average. These counts move charge from anions to cations, so they compare only between sites with like neighbours, and to about 0.03 electron. In our tests an imbalance of under 0.2 electron followed the gradient poorly. In a few test crystals an s electron was worth about +3.6 mm/s of shift, and a p electron −0.4."]}, "run_times": {"this_property": ["r²SCAN single point with electric field gradients (10 atoms, 2,352 k-points): 27 s on 16 vCPUs (Intel Xeon).", "r²SCAN single point with electric field gradients (10 atoms, 1,152 k-points): 17 s on 4 vCPUs (AMD EPYC).", "r²SCAN single point (10 atoms, 576 k-points): 13 s on 4 vCPUs (AMD EPYC).", "Together these used 9.2 vCPU-minutes."]}}